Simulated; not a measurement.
{"formula": "YScCuAl", "space_group": "F-43m", "property": "Bader charges", "method": {"name": "r²SCAN, with Bader's analysis of the density", "program": "our DFT code", "known_error": "In our tests on over 100 crystals, our DFT code's and VASP's mean charges of an element differed by 0.01 e in the median, and by about 0.3 e at most, in perchlorates, where our DFT code's match a calculation with all the electrons."}, "notes": ["A Bader charge is not an oxidation state: in a salt it's usually smaller, and in an alloy it also counts how the atoms share the space.", "Our own script averages the atoms' charges, and gives any maximum of the density on a bond between two like atoms of a non-metal or metalloid to those atoms.", "Electrons between the atoms, as in an electride, count as an atom's unless the density has a maximum there."], "structure": {"cell": {"a": 6.903}, "sites": [["Y", "4a", 0, 0, 0], ["Sc", "4b", 0.5, 0.5, 0.5], ["Cu", "4c", 0.25, 0.25, 0.25], ["Al", "4d", 0.75, 0.75, 0.75]], "relaxed_in": "r²SCAN", "starting_structure": "a calculated one from the Alexandria database"}, "values": {"mean_charges_e": {"Y": 1.46, "Sc": 1.44, "Cu": -1.27, "Al": -1.63}, "mean_basin_volumes_Å3": {"Y": 16.5, "Sc": 12.9, "Cu": 23.6, "Al": 29.2}}, "ground_state": {"method": "r²SCAN", "program": "our DFT code", "energy_above_hull_meV_per_atom": 74, "magnetic_order": "none"}, "run_times": {"this_property": ["Our DFT code, r²SCAN single point with Bader charges (4 atoms, 14×14×14 k-mesh): 10 s on 4 vCPUs (AMD EPYC)."]}}